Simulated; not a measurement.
{"formula": "BaCaNiF7", "space_group": "P2_1/c", "property": "magnetic ground state among collinear orders", "method": {"name": "r²SCAN+U (U = 2.4 eV on Ni)", "program": "dft", "known_error": "On oxides and halides with a U in our tests, it told rightly whether a magnet has a net moment or is an antiferromagnet in 158 of 184, missed measured ordered moments by 0.3 μB on average, and gave an order to 10 of 11 that really have none. Its competing phases and elements may have used any of our builds. Put on one zero, their energies agreed within 0.13 meV per atom in nine of ten, but about one magnetic run in fifty ended in another state."}, "notes": ["The moments are spins alone, and a site's is that within a sphere whose radius is about 0.4 of its atom's shortest bond.", "A label such as F1 counts that element's sites, in the structure's order.", "In our tests on five chlorides and bromides, the gap in r²SCAN with a U was up to 1.5 eV too narrow. We have tested no fluoride, whose gap may be several eV too narrow."], "caution": "Some of these results are doubtful; see the notes after them.", "values": {"magnetic_order": "antiferromagnetic", "kind_of_order_is_decided_in_this_method": false, "net_moment_μB_per_formula_unit": 0.0, "site_moments_μB": {"Ni": [2.19, -2.19], "F1": [0.14, -0.14], "F3": [0.08, -0.08], "F4": [0.12, -0.12], "F5": [0.11, -0.11], "F6": [0.15, -0.15], "F7": [0.08, -0.08]}, "list_of_orders": [{"order": "the ground state's order (spins opposed in none of the Ni–Ni pairs at 5.13 Å, none at 5.50 Å and all at 5.55 Å)", "energy_meV_per_magnetic_atom": -0.5}, {"order": "spins opposed in none of the Ni–Ni pairs at 5.13 Å, all at 5.50 Å and all at 5.55 Å", "energy_meV_per_magnetic_atom": -0.4}, {"order": "spins opposed in all of the Ni–Ni pairs at 5.13 Å, all at 5.50 Å and all at 5.55 Å", "energy_meV_per_magnetic_atom": -0.4}, {"order": "spins opposed in all of the Ni–Ni pairs at 5.13 Å, none at 5.50 Å and all at 5.55 Å", "energy_meV_per_magnetic_atom": -0.3}, {"order": "parallel spins", "energy_meV_per_magnetic_atom": 0}]}, "structure": {"cell": {"a": 5.498, "b": 10.88, "c": 9.361, "beta": 92.04}, "sites": [["Ba", "4e", 0.2308, 0.1548, 0.4758], ["Ca", "4e", 0.2253, 0.5741, 0.3648], ["Ni", "4e", 0.3043, 0.6539, 0.7025], ["F", "4e", 0.03, 0.7346, 0.773], ["F", "4e", 0.116, 0.5241, 0.1437], ["F", "4e", 0.1467, -0.0152, 0.1104], ["F", "4e", 0.2228, 0.7369, 0.5291], ["F", "4e", 0.4151, 0.1084, 0.9022], ["F", "4e", 0.3975, 0.5592, 0.858], ["F", "4e", 0.5037, 0.7093, 0.2772]], "relaxed_in": "r²SCAN+U (U = 2.4 eV on Ni)", "starting_structure": "a calculated one from the Materials Project"}, "ground_state": {"method": "r²SCAN+U", "program": "dft", "energy_above_hull_meV_per_atom": 58}, "notes_on_the_results": {"notes": ["By their coarse meshes of k-points, the list's energies can be several meV off.", "The lowest orders that were compared lie within 1 meV per magnetic atom of each other, so in this method the crystal would order only below about 10 K, if at all, unless other pairs of spins couple more strongly.", "The crystal's relaxation moved far from the starting structure.", "Started from a learned potential's guess instead, DFT relaxes the crystal into another form, with space group P2_1/c and 13.86 Å³ per atom, which is 19 meV per atom lower, and which the energy above the hull doesn't count. That form is antiferromagnetic, with moments of up to 0.91 μB within atomic spheres.", "The magnetic order is undecided, since the lowest states are too close to rank with confidence. One of them has a net moment of 1.5 μB per formula unit, and the values are for another. Spins are parallel out to 5.50 Å, and opposed in all of the Ni–Ni pairs at 5.55 Å and in all at 5.91 Å. The spins form alternating (100) layers, 2.1 to 3.3 Å apart.", "This is the lowest state found from 14 collinear starts. The list's distances and energies, per Ni, are from rougher runs with fewer k-points, on the structure relaxed from parallel spins. With the full k-points, and relaxed only where that promised a gain, this state lies 0.5 meV per Ni below parallel spins. Relaxing this order promised next to no gain, so its structure is the one to which the parallel start relaxed. The list leaves out further states, from −0.3 up.", "The electrons with a U may settle in several states, and this is the lowest that a search found in this cell."]}}